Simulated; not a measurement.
{"material": "P6₃/mmc RhTe(10-10) on P4/mmm FePt(001)", "family": "joints between two conductors", "design": {"substrate": "FePt", "film": "RhTe", "fit": 1}, "method": "One abrupt interface between two stoichiometric slabs in vacuum, at 0 K, with the film strained to the substrate. Indices are on the axes of each space group's standard setting. Each crystal was relaxed beforehand in r²SCAN+rVV10 in VASP. The learned potential PET-MAD ranked its faces and endings, and with D3 chose the arrangement, and but for magnetic metals and some other magnets set the film's thinning and inner displacements and each slab's far face, which DFT holds as they are. r²SCAN+rVV10 in our DFT code (PAW, 480 eV, dipole correction) relaxed up to 6 Å on each side of the interface, and the same atoms of each slab alone, for up to three pairs of endings. The values are those of the pair with the highest work of separation less the cost of its two cuts, which is the potential's less what the bare slabs gain in DFT.", "check_against_measurements": {"summary": "The works were compared with published values for 30 pairs. The 6 pairs of solid elements, whose values rest on estimated surface energies, were 0.27 J/m² off (root mean square), but the 24 of a metal on a carbide, nitride or boride, mostly measured as liquid drops and then raised by 28% (the median by which the solid metals' calculated surface energies exceed their liquids' measured surface tensions), were 1.3 J/m² too high on average, and their differences hardly beat predicting none (1.15 against 1.26 J/m²). The work functions of 41 faces, nearly all of elements, were 0.31 eV off, and 0.11 eV too low on average. Works between other compounds, and the distance, are unchecked. About a fifth of the library was added after this comparison: most of its magnets, ordered alloys and semimetals, every crystal of over 24 atoms, and those with Pr, Nd or a noble gas.", "properties": {"work of separation": {"bar": "missed, with an error in a change of 1.18 J/m², against a bar of 0.45 and 1.44 for predicting no change", "least_change_taken_as_resolved": "1.45 J/m²"}, "contact potential": {"bar": "missed, with an error in a change of 0.41 eV, against a bar of 0.30 and 0.82 for predicting no change", "least_change_taken_as_resolved": "0.45 eV"}}}, "warnings": ["Nothing tests how far the two crystals would react in time, or whether this interface could be grown. Other faces, endings or oxygen contents can give very different values."], "caution": "Some of these results are doubtful; see the notes after them.", "substrate": {"formula": "FePt", "space_group": "P4/mmm", "lattice_lengths_A": [2.727, 2.727, 3.709], "face": "(001)", "cells_in_the_ending": 1, "outer_planes_before_relaxing": "Fe, Pt at 1.9 Å", "on_the_relaxed_bare_face": "each element's outermost atom lies at a depth of 0.0 Å for Fe and 1.8 Å for Pt", "bare_work_function_eV": 4.53}, "film": {"formula": "RhTe", "space_group": "P6_3/mmc", "lattice_lengths_A": [4.006, 4.006, 5.693], "face": "(10-10)", "cells_in_the_ending": 1, "outer_planes_before_relaxing": "Te, Rh₂ at 1.2 Å, Te at 2.3 Å", "on_the_relaxed_bare_face": "each element's outermost atom lies at a depth of 0.0 Å for Te and 1.2 Å for Rh", "note": "The lattice lengths are the unstrained crystal's, and the bare levels the strained film's.", "bare_work_function_eV": 4.77}, "fit": "2 cells of RhTe(10-10) on 6 of FePt(001), with [0001] along [100], in 44.6 Å² and 80 atoms; the film is strained by +2.1% and −4.2% in the plane and +1.3% along its normal", "values": {"work_of_separation_J_per_m2": 2.74, "shortest_distance_across_A": 2.46, "contact_potential_eV": 0.24}, "standard_errors": {}, "definitions": {"work_of_separation_J_per_m2": "The energy to part the interface into two relaxed slabs, with the film still strained.", "shortest_distance_across_A": "The shortest distance between an atom of the substrate and one of the film.", "contact_potential_eV": "The film's work function less the substrate's, on the bare faces that join."}, "search": ["the learned potential PET-MAD, with D3's dispersion, relaxed 32 placings of 2 pairs of endings, and has a work of separation of 3.87 J/m² for this one", "FePt ends, before relaxing and in one cell of its face, in Fe, Pt at 1.9 Å", "RhTe ends, before relaxing and in one cell of its face, in Te, Rh₂ at 1.2 Å, Te at 2.3 Å", "the potential has no spin, and was given Cr in place of Fe", "in the search, ferromagnetic FePt kept its bulk's structure throughout"], "other_endings": [], "bonding": "shortest distance across 2.46 Å (Rh–Fe, the film's atom first); contacts within 1.17 times their covalent radii and 0.7 Å of both atoms' shortest: Rh–Fe 29.1 per nm² at 2.46–3.17 Å, Te–Fe 17.9 per nm² at 2.64–2.89 Å, Rh–Pt 2.2 per nm² at 3.03 Å", "structure": {"cell_A": [[5.454, 0.0, 0.0], [0.0, 8.182, 0.0], [0.0, 0.0, 40.96]], "symbols": "Pt Fe Pt Fe Pt Fe Pt Fe Pt Fe Pt Fe Pt Fe Pt Fe Pt Fe Pt Fe Pt Fe Pt Fe Pt Fe Pt Fe Pt Fe Pt Fe Pt Fe Pt Fe Pt Fe Pt Fe Pt Fe Pt Fe Pt Fe Pt Fe Te Rh Rh Te Te Rh Rh Te Te Rh Rh Te Te Rh Rh Te Te Rh Rh Te Te Rh Rh Te Te Rh Rh Te Te Rh Rh Te", "substrate_atoms": 48, "positions_from_the_learned_potential_A": [[1.36, 1.36, 6.71], [0.0, 0.0, 8.57], [1.36, 1.36, 10.42], [0.0, 0.0, 12.28], [1.36, 1.36, 14.13], [0.0, 0.0, 15.99], [1.36, 1.36, 17.84], [0.0, 0.0, 19.7], [1.36, 4.09, 6.71], [0.0, 2.73, 8.57], [1.36, 4.09, 10.42], [0.0, 2.73, 12.28], [1.36, 4.09, 14.13], [0.0, 2.73, 15.99], [1.36, 4.09, 17.84], [0.0, 2.73, 19.7], [1.36, 6.82, 6.71], [0.0, 5.45, 8.57], [1.36, 6.82, 10.42], [0.0, 5.45, 12.28], [1.36, 6.82, 14.13], [0.0, 5.45, 15.99], [1.36, 6.82, 17.84], [0.0, 5.45, 19.7], [4.09, 1.36, 6.71], [2.73, 0.0, 8.57], [4.09, 1.36, 10.42], [2.73, 0.0, 12.28], [4.09, 1.36, 14.13], [2.73, 0.0, 15.99], [4.09, 1.36, 17.84], [2.73, 0.0, 19.7], [4.09, 4.09, 6.71], [2.73, 2.73, 8.57], [4.09, 4.09, 10.42], [2.73, 2.73, 12.28], [4.09, 4.09, 14.13], [2.73, 2.73, 15.99], [4.09, 4.09, 17.84], [2.73, 2.73, 19.7], [4.09, 6.82, 6.71], [2.73, 5.45, 8.57], [4.09, 6.82, 10.42], [2.73, 5.45, 12.28], [4.09, 6.82, 14.13], [2.73, 5.45, 15.99], [4.09, 6.82, 17.84], [2.73, 5.45, 19.7], [4.02, 2.56, 34.25], [2.69, 4.6, 33.0], [5.36, 4.61, 33.0], [1.29, 6.65, 32.01], [4.02, 4.61, 30.74], [2.65, 6.65, 29.63], [5.38, 6.66, 29.63], [1.3, 4.61, 28.45], [4.02, 2.57, 27.27], [2.64, 4.67, 26.03], [5.39, 4.65, 26.18], [1.29, 6.69, 24.81], [4.07, 4.79, 23.85], [3.95, 4.05, 21.27], [5.36, 2.63, 23.04], [1.34, 4.34, 21.7], [4.02, 6.65, 34.25], [2.69, 0.51, 33.0], [5.36, 0.52, 33.0], [1.29, 2.56, 32.01], [4.02, 0.52, 30.74], [2.65, 2.56, 29.63], [5.38, 2.57, 29.63], [1.3, 0.52, 28.45], [4.02, 6.66, 27.27], [2.68, 0.48, 25.97], [5.4, 0.43, 26.12], [1.28, 2.56, 25.15], [4.07, 0.46, 23.7], [4.08, 6.89, 21.42], [1.35, 6.85, 21.47], [1.45, 1.2, 21.56]], "relaxed_positions_A": [[1.36, 1.36, 6.71], [0.0, 0.0, 8.57], [1.36, 1.36, 10.42], [0.0, 0.0, 12.28], [1.36, 1.36, 14.13], [-0.01, 0.06, 15.93], [1.37, 1.33, 17.8], [-0.02, -0.06, 19.7], [1.36, 4.09, 6.71], [0.0, 2.73, 8.57], [1.36, 4.09, 10.42], [0.0, 2.73, 12.28], [1.36, 4.09, 14.13], [-0.01, 2.76, 16.01], [1.36, 4.08, 17.92], [0.08, 2.58, 19.71], [1.36, 6.82, 6.71], [0.0, 5.45, 8.57], [1.36, 6.82, 10.42], [0.0, 5.45, 12.28], [1.36, 6.82, 14.13], [-0.01, 5.35, 15.98], [1.36, 6.82, 17.68], [-0.02, 5.67, 19.63], [4.09, 1.36, 6.71], [2.73, 0.0, 8.57], [4.09, 1.36, 10.42], [2.73, 0.0, 12.28], [4.09, 1.36, 14.13], [2.74, 0.06, 15.94], [4.11, 1.36, 17.87], [2.79, -0.1, 19.63], [4.09, 4.09, 6.71], [2.73, 2.73, 8.57], [4.09, 4.09, 10.42], [2.73, 2.73, 12.28], [4.09, 4.09, 14.13], [2.74, 2.76, 16.01], [4.09, 4.09, 17.99], [2.67, 2.58, 19.63], [4.09, 6.82, 6.71], [2.73, 5.45, 8.57], [4.09, 6.82, 10.42], [2.73, 5.45, 12.28], [4.09, 6.82, 14.13], [2.73, 5.35, 15.99], [4.1, 6.83, 17.69], [2.71, 5.69, 19.57], [4.07, 2.65, 34.08], [2.74, 4.68, 32.83], [5.41, 4.7, 32.83], [1.35, 6.74, 31.84], [4.07, 4.7, 30.57], [2.71, 6.74, 29.46], [5.44, 6.75, 29.46], [1.35, 4.7, 28.28], [4.07, 2.65, 27.1], [2.69, 4.78, 25.88], [5.43, 4.7, 26.0], [1.32, 6.77, 24.66], [4.07, 4.87, 23.63], [4.01, 4.12, 21.01], [5.36, 2.68, 22.88], [1.4, 4.31, 21.56], [4.07, 6.74, 34.08], [2.74, 0.59, 32.83], [5.41, 0.61, 32.83], [1.35, 2.65, 31.84], [4.07, 0.61, 30.57], [2.71, 2.65, 29.46], [5.44, 2.66, 29.46], [1.35, 0.61, 28.28], [4.07, 6.74, 27.1], [2.71, 0.56, 25.87], [5.44, 0.55, 25.96], [1.36, 2.66, 24.96], [4.07, 0.56, 23.6], [4.08, 6.88, 21.56], [1.34, 6.81, 21.6], [1.57, 1.12, 21.63]], "largest_force_eV_per_A": 0.073}, "notes_on_the_results": {"warnings": ["The joined cell has rearranged, moving an atom of Rh in RhTe by 2.4 Å, and another search could end elsewhere."]}, "run_times": ["structure search with the learned potential PET-MAD and D3 (80 atoms): 158 s on 16 vCPUs (AMD EPYC).", "r²SCAN+rVV10 relaxation of a slab in our DFT code, 3 runs (32 to 80 atoms): 65 to 2,564 s each on 16 vCPUs (AMD EPYC, Intel Xeon).", "r²SCAN+rVV10 single point of a slab in our DFT code, 3 runs (32 to 80 atoms): 36 to 1,308 s each on 16 vCPUs (AMD EPYC, Intel Xeon)."]}